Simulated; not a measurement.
{"formula": "Cd3Se2S", "space_group": "Cc", "property": "quasiparticle band gap", "method": {"name": "G₀W₀ from r²SCAN, without phonons or spin–orbit coupling, but for the values that name the coupling", "program": "dft", "known_error": "In our tests on 44 semiconductors without heavy atoms, none an oxide, G₀W₀ from r²SCAN missed the measured band gap by 0.15 eV on average, and was more often too wide."}, "notes": ["For the gap with spin–orbit coupling, each band edge is moved as the coupling moves it in r²SCAN.", "The DFT code gives the quasiparticle levels, and our own scripts extrapolate them in plane waves and k-points and interpolate them onto a denser mesh of k-points."], "values": {"band_gap_eV": 1.89, "gap_type": "direct", "valence_top_at": "Γ", "conduction_bottom_at": "Γ", "least_direct_gap_eV": 1.89, "numerical_error_eV": 0.07, "quasiparticle_weight_at_valence_top": 0.77, "quasiparticle_weight_at_conduction_bottom": 0.8, "gap_between_the_same_states_in_r²SCAN_eV": 1.21, "gap_between_the_same_states_with_bare_exchange_eV": 7.0, "band_gap_with_spin_orbit_eV": 1.81, "least_direct_gap_with_spin_orbit_eV": 1.81}, "structure": {"cell": {"a": 7.366, "b": 12.766, "c": 7.362, "beta": 109.42}, "sites": [["Cd", "4a", 0, 0.0779, 0], ["Cd", "4a", 0.0025, 0.2439, 0.5121], ["Cd", "4a", 0.0154, 0.4163, 0.0131], ["Se", "4a", 0.3802, 0.084, 0.1332], ["Se", "4a", 0.3814, 0.2524, 0.6327], ["S", "4a", 0.3809, 0.4185, 0.1338]], "relaxed_in": "r²SCAN+rVV10", "starting_structure": "a calculated one from the Alexandria database"}, "ground_state": {"method": "r²SCAN+rVV10", "program": "dft", "energy_above_hull_meV_per_atom": 3, "band_gap_eV": 1.16, "magnetic_order": "none"}, "notes_on_the_results": {"notes": ["G₀W₀ starts from r²SCAN without rVV10, whose gap on this structure is 1.21 eV.", "On 48 k-points, with the screening and the empty bands cut off at 100 eV, G₀W₀'s gap is an unconverged 1.72 eV. Extrapolating the mesh, from 24 and 48 points, changes that by +0.04 eV. Extrapolating the basis, by runs with harder PAW files and cutoffs of up to 260 eV on a coarser mesh, and by a remainder that is fitted to higher cutoffs in small cells, changes it by +0.13 eV. The numerical error is about ±0.07 eV, mostly from the basis."]}, "run_times": {"this_property": ["G₀W₀@r²SCAN quasiparticle energies with their ground state, 3 runs (12 atoms): from 21 s (4 k-points, 839 bands, 100 eV screening cutoff) to 36 s (2×2×2 k-mesh, 839 bands, 100 eV screening cutoff) on 4 vCPUs (AMD EPYC), summing to 89 s.", "G₀W₀@r²SCAN quasiparticle energies with their ground state, 2 runs (12 atoms): 25 s (4 k-points, 1,669 bands, 165 eV screening cutoff) and 47 s (24 k-points, 839 bands, 100 eV screening cutoff) on 16 vCPUs.", "G₀W₀@r²SCAN quasiparticle energies with their ground state, 2 runs (12 atoms): 43 s (4 k-points, 3,206 bands, 260 eV screening cutoff) and 88 s (48 k-points, 839 bands, 100 eV screening cutoff) on 60 vCPUs (Intel Xeon).", "r²SCAN+rVV10 single point with band energies, 2 runs (12 atoms, 3×3×3 k-mesh): 14 s (bands at 6 k-points) and 25 s (bands at 12 k-points) on 4 vCPUs (Intel Xeon).", "r²SCAN single point, 2 runs (12 atoms): 14 s (3×3×3 k-mesh) and 37 s (5×5×5 k-mesh) on 4 vCPUs (AMD EPYC).", "r²SCAN single point with band energies (12 atoms, 3×3×3 k-mesh, bands at 78 k-points): 16 s on 16 vCPUs (AMD EPYC).", "r²SCAN single point with band energies (12 atoms, 3×3×3 k-mesh, bands at 11 k-points): 18 s on 4 vCPUs (AMD EPYC).", "r²SCAN+SOC single point with band energies (12 atoms, 3×3×3 k-mesh, with a search for the band edges over many further k-points): 23 s on 16 vCPUs (AMD EPYC).", "Together these used 2.9 vCPU-hours."]}}